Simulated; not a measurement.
{"formula": "Ba8AgBi5", "space_group": "I-4", "property": "surface energy and band edges", "of": {"face": "(0 0 1)", "terminations": ["half a plane of Ag, with 2 Ba at 0.54 Å beneath it as cut", "half a plane of Ag, with 2 Ba at 0.54 Å beneath it as cut"]}, "method": {"name": "r²SCAN+rVV10 on a slab, with HSE06 for the band edges that are marked so", "program": "dft", "known_error": "In our tests on ten faces, ionisation energies were on average 0.4 eV off in HSE06 and 0.8 in r²SCAN, and up to 1.1 and 1.7 too low (MgO), and seven faces' affinities 0.3 and 0.4 eV off on average, and up to 0.9 and 1.2; the surface energy is untested."}, "notes": ["The band edges are the crystal's own, and leave out the face's states in the gap, which either side may hold.", "The cut leaves half of one plane on each side, and a face that ends in a whole plane can have very different values.", "The slab's two sides end in the same planes, but their atoms may lie differently, so its energy and stress are their means, and any pair of numbers has one for each.", "The slab is bare and stoichiometric. A learned potential (PET-OMat) chose its cut and starting positions, from which r²SCAN+rVV10 relaxed it, with its middle held. A reconstruction may have been missed.", "The remaining notes are on the crystal's structure and ground state.", "The ground state's two gaps alone don't show whether spin–orbit coupling has inverted the bands.", "With spin–orbit coupling a gap in r²SCAN+rVV10 is usually too narrow, unless the bands are inverted, so it needn't be nearer the real one than the gap without."], "caution": "Some of these results are doubtful; see the notes after them.", "values": {"mean_surface_energy_J_per_m2": 0.62, "ionisation_energy_eV": [3.18, 3.18], "electron_affinity_eV": [2.27, 2.28], "ionisation_energy_hse06_eV": [3.21, 3.21], "electron_affinity_hse06_eV": [2.09, 2.09], "empty_surface_states_below_conduction_bottom_eV": 0.2, "mean_tensile_surface_stress_averaged_over_directions_N_per_m": 0.1, "outer_atoms_move_out_from_slab_middle_A": [{"Ag": -0.47}, {"Ag": -0.47}]}, "structure": {"cell": {"a": 10.583, "c": 10.557}, "sites": [["Ba", "8g", 0.0741, 0.1823, 0.312], ["Ba", "8g", 0.0751, 0.3301, 0.9492], ["Ag", "2a", 0, 0, 0], ["Bi", "2c", 0, 0.5, 0.25], ["Bi", "8g", 0.1294, 0.2515, 0.6296]], "relaxed_in": "r²SCAN+rVV10", "starting_structure": "a calculated one from the Alexandria database", "slab": {"atoms": 84, "thickness_A": 15.8, "surface_cell": {"a": 10.58, "b": 21.17, "gamma": 90.0}}}, "ground_state": {"method": "r²SCAN+rVV10", "program": "dft", "energy_above_hull_meV_per_atom": 1, "magnetic_order": "none"}, "notes_on_the_results": {"notes": ["The cut breaks 10.7 Ba–Bi (3.48 to 3.76 Å) and 3.6 Ba–Ag (3.62 to 3.90 Å) bonds per nm², besides 3.6 Ba–Ba (4.14 Å) contacts, for the two new faces together.", "The values leave out spin–orbit coupling, which takes the crystal's gap from 0.90 to 0.58 eV, and can move both band edges. If it inverts the bands, the real face may have states that cross the gap.", "Another cut of this face, which the learned potential puts about as low or lower, wasn't calculated to the end or failed a check.", "The remaining notes are on the crystal's structure and ground state.", "At its size, the gap in r²SCAN+rVV10 is typically 20 to 40% too narrow, by our tests, and can be under half the real one."]}, "run_times": {"this_property": ["The learned potential PET-OMat, first guess at the structure, which DFT may not use (14 atoms): 10 s on 4 vCPUs (AMD EPYC).", "The learned potential PET-OMat, screening and relaxations of candidate slabs, 4 runs (at most 128 atoms): from 70 s (1 face) to 7.3 min (12 faces) on 16 vCPUs, summing to 11 min.", "r²SCAN+rVV10 single point, 32 runs: from 16 s (28 atoms, 4 k-points, cell with vacuum) to 4.3 min (42 atoms, 36 k-points, cell with vacuum) on 16 vCPUs, summing to 45 min.", "r²SCAN+rVV10 single point, 2 runs (14 atoms, 63 k-points): 2.0 to 2.3 min each on 4 vCPUs (Intel Xeon).", "r²SCAN+rVV10 relaxation in a fixed cell, 8 runs (cell with vacuum): from 42 s (28 atoms, 9 k-points, 6 steps) to 5.4 min (84 atoms, 6 k-points, 6 steps) on 16 vCPUs, summing to 22 min.", "r²SCAN+rVV10 single point with band energies, 4 runs (cell with vacuum): from 80 s (42 atoms, 9 k-points, bands at 14 k-points) to 9.0 min (84 atoms, 6 k-points, bands at 10 k-points) on 16 vCPUs, summing to 20 min.", "r²SCAN+rVV10 single point with band energies, 2 runs (14 atoms, bands at 1 k-point): 23 s (32 k-points) and 34 s (3×3×3 k-mesh) on 4 vCPUs (Intel Xeon).", "HSE06 single point with band energies (14 atoms, 3×3×3 k-mesh, bands at 5 k-points): 34 s on 16 vCPUs (AMD EPYC).", "HSE06 single point, 4 runs (cell with vacuum): from 76 s (28 atoms, 4 k-points) to 6.8 min (56 atoms, 2 k-points) on 16 vCPUs, summing to 13 min.", "Together these used 30 vCPU-hours.", "These runs were for 9 cuts of its faces together."]}}